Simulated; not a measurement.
{"formula": "Rh6CuZn", "space_group": "C2/m", "property": "optical response and colour of a metal", "method": {"name": "r²SCAN", "program": "dft", "known_error": "In our tests on 21 metals, its reflectance near 633 nm missed the measured one by 4 percentage points in the median, but by 19 to 28 in copper, TiN and AuAl₂, and in an earlier test by 38 in VN."}, "notes": ["The spectrum is that of independent particles, without local fields or spin–orbit coupling. The free electrons' damping isn't calculated, but taken as 0.1 eV. The transitions between bands are smeared by 0.1 eV, and their lifetimes, which would smooth peaks and dips, are left out.", "A reflectance is a flat surface's at normal incidence, and the colour is that of its mirror reflection in daylight. They and ε are means over polarisations. The film is free-standing and has that mean ε, and the sunlight is AM1.5G. The sphere is far smaller than the wavelength, and a value for a range is a mean over photon energy.", "The lowest plasmon is taken as the first energy at which ε₁ rises through zero with an ε₂ under 2, or under 5 if that zero is sharp. The strongest peak of energy loss can lie far higher. Over 8 eV ε₁ often grazes zero, so the plasmon can be many eV wide, and another zero could have counted. Its energy hasn't been tested against measurement."], "values": {"unscreened_plasma_energy_of_free_electrons_eV": 4.4, "least_unscreened_plasma_energy_over_polarisations_eV": 3.35, "polarisation_of_plasmon_and_onset": "in the direction in which the crystal conducts best", "lowest_plasmon_eV": 23.65, "interband_onset_eV": null, "reflectance_percent": {"450 nm": 72, "550 nm": 76, "633 nm": 76, "650 nm": 76}, "permittivity_at_633_nm": {"ε1": -26, "ε2": 43}, "interband_ε2": {"0.5 eV": 151, "0.75 eV": 92, "1 eV": 80, "1.25 eV": 60, "1.5 eV": 55, "2 eV": 40, "3 eV": 15, "5 eV": 5.6}, "plasmonic_quality_−ε1/ε2_at_633_nm": 0.61, "colour_CIELAB": {"L*": 90, "a*": -1, "b*": 3, "C*": 3}, "sunlight_absorbed_by_an_opaque_piece_percent": 25, "daylight_through_a_10_nm_film_percent": 10, "width_of_hyperbolic_range_eV": 0.0, "absorption_of_a_small_sphere_in_water_um2_per_um3": {"400 to 700 nm": 8.3, "700 to 1350 nm": 2.1}, "mean_interband_ε2_from_800_to_2500_nm": 81}, "structure": {"cell": {"a": 8.456, "b": 3.763, "c": 7.534, "beta": 116.48}, "sites": [["Rh", "4i", 0.2494, 0, 0.3739], ["Rh", "4i", 0.2508, 0, 0.8759], ["Rh", "4i", 0.4998, 0, 0.2485], ["Cu", "2a", 0, 0, 0], ["Zn", "2c", 0, 0, 0.5]], "relaxed_in": "r²SCAN", "starting_structure": "a calculated one from the Alexandria database"}, "ground_state": {"method": "r²SCAN", "program": "dft", "energy_above_hull_meV_per_atom": 21, "magnetic_order": "none"}, "notes_on_the_results": {"notes": ["The free electrons' plasma energy is 4.40 eV (4.9 along b, 4.8 along c and 3.3 perpendicular to the bc plane). The plasmon is given for light polarised in the direction in which the crystal conducts best. That polarisation's ε₁ first rises through zero at 8.61 eV, but with an ε₂ of 2.3 that is too damped to count as a plasmon. With such a loss a zero counts only if its width is under a fifth of its energy, and this one's width is 6.94 eV. The lowest zero that is sharp, or has little loss, is the plasmon at 23.65 eV.", "For light polarised in the direction in which the crystal conducts best, the ε₂ of the transitions between bands is already over 1 at 0.3 eV, the lowest energy that is looked at, so no onset is given. A clear window, in which it stays under 1 just above the plasmon, is looked for only where the plasmon lies under 5 eV.", "At 633 nm, depending on the polarisation, the reflectance runs from 75 to 78%, a contrast of 2 points by the unrounded values.", "The absorption of a small sphere of it in water has no strong, clear peak between 0.5 and 5 eV, but rises to 92 μm² per μm³ by 5 eV. The sphere's plasmon needs ε₁ near −3.5 and a small ε₂.", "From 0.37 eV to 1.66 eV, ε₁ is negative for one polarisation and positive for another. But to count as hyperbolic it has to be larger in size than ε₂ in both, and no such range is 0.05 eV wide. Within that stretch it comes nearest at 0.88 eV, where ε is −42 + 96i along c and 27 + 68i perpendicular to the bc plane."]}, "run_times": {"this_property": ["r²SCAN single point with independent-particle optics (8 atoms, 540 k-points, 133 bands, k·p interpolation between the k-points): 3.0 min on 4 vCPUs (AMD EPYC)."]}}